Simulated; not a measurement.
{"formula": "Zr3SnN2", "space_group": "P6_3/mmc", "property": "orbital make-up of the electronic states", "method": {"name": "r²SCAN, with Löwdin's projections of the states", "program": "our DFT code", "known_error": "In our tests on 61 crystals, our DFT code and VASP agreed within 0.05 eV on a centre and 1 point on a share nine times in ten, but another choice of orbitals often changes a share by 10 to 60% of itself, and typically moves a centre by 0.1 eV, or by 0.3 for an early metal's d and 0.7 for a metal's p."}, "notes": ["Our DFT code projects the states on free atoms' orbitals, made orthogonal by Löwdin's method, and our own script averages over energy, so counts and shares are approximate.", "A shell's centre is the mean energy of the middle 80% of its filled states, over all its element's atoms, and its marks are the means around their 10% and 90% points. Its count includes its share of the bonds, so a formally empty shell has one too.", "What a shell has below the lowest energy that is counted, as in the 2s bands of N, O and F, is left out, so its count can be short.", "Energies are from the Fermi level, and states are counted down to −12 eV, or −17 for Sn 5s. A shell may have gaps between its marks, so its centre is a mean and needn't be a level. Weight in a distant band can pull a mark far out, and the centre too.", "Densities of states are of both spins, and are converged to about 5%, except beside narrow peaks and in dips. Those at the Fermi level are averaged over about 0.1 eV, so beside a steep edge they take in its tail.", "The rest of the states lies in shells that aren't named, such as most elements' outer s, or in no orbital, as between the atoms. Most metals' empty p shells aren't projected on, so their neighbours' counts and shares take in part of that weight.", "These states are calculated without spin–orbit coupling, which would split Sn 5p."], "values": {"filled_shells": {"Zr 4d": {"electrons_per_atom": 2.7, "centre_eV": -3.28, "lower_mark_eV": -6.4, "upper_mark_eV": -0.6}, "Sn 5s": {"electrons_per_atom": 1.4, "centre_eV": -7.94, "lower_mark_eV": -10.6, "upper_mark_eV": -3.8}, "Sn 5p": {"electrons_per_atom": 2.7, "centre_eV": -3.57, "lower_mark_eV": -7.9, "upper_mark_eV": -1.7}, "N 2p": {"electrons_per_atom": 4.1, "centre_eV": -5.27, "lower_mark_eV": -6.5, "upper_mark_eV": -3.8}}, "states_at_the_fermi_level_per_eV_per_atom": 0.29, "mean_states_per_eV_per_atom_in_ranges_from_the_fermi_level": {"−1.5 to 0 eV": 0.34, "−0.3 to 0 eV": 0.26, "0 to 0.3 eV": 0.31, "0 to 1.5 eV": 0.47}, "shares_at_the_fermi_level_percent": {"Zr 4d": 73, "Sn 5p": 11, "N 2p": 9, "Sn 5s": 3, "the rest": 4}, "states_at_the_fermi_level_per_eV_per_atom_of_its_element": {"Zr 4d": 0.42, "Sn 5s": 0.051, "Sn 5p": 0.18, "N 2p": 0.079}}, "structure": {"cell": {"a": 3.245, "c": 20.311}, "sites": [["Zr", "2a", 0, 0, 0], ["Zr", "4f", "1/3", "2/3", 0.1304], ["Sn", "2b", 0, 0, 0.25], ["N", "4f", "1/3", "2/3", 0.5636]], "relaxed_in": "r²SCAN", "starting_structure": "a calculated one from the Open Quantum Materials Database"}, "ground_state": {"method": "r²SCAN", "program": "our DFT code", "energy_above_hull_meV_per_atom": 42, "magnetic_order": "none"}, "notes_on_the_results": {"notes": ["Within 1.5 eV of the Fermi level the density of states, per eV and atom and averaged over about 0.1 eV, is highest (0.67) at −0.75 eV. It stays above half of that from −1.08 to −0.53 eV. Within 1.5 eV of the Fermi level it is lowest (0.21) at the lower end of that range."]}, "run_times": {"this_property": ["Our DFT code, r²SCAN single point with density of states (12 atoms, 507 k-points, 2,116-point k-mesh for the density of states): 15 s on 16 vCPUs (AMD EPYC)."]}}